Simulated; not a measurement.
{"material": "amorphous Sb₅₀Se₂₅Te₂₅", "nominal_atomic_percent": {"Sb": 50.0, "Se": 25.0, "Te": 25.0}, "how_its_cells_were_made": "A learned potential (a NEP) cooled 6 melts of about 100 atoms (starting temperature 1200 K) at 0.7 to 2.1 K/ps, under 0.3 GPa, and another, PET-MAD, annealed them. VASP, in r²SCAN+rVV10 without spin, then relaxed each glass's atoms and volume at 0 K. The melts were cooled under a load, which was chosen to bring six trial glasses near their measured densities. So fast a quench leaves more disorder than a real glass has, and the composition may really crystallise or unmix.", "cells": 6, "density": {"method": "The volume that VASP's r²SCAN+rVV10 gave after the learned potential's quench.", "known_error": "It was about 4% under the measured density in 32 chalcogenide glasses and films.", "g_per_cm3": 5.69}, "thermal_conductivity": {"method": "Calculated by the harmonic theory of Allen and Feldman, in r²SCAN+rVV10 without spin, by our plane-wave PAW DFT code. That relaxed each cell's atoms again at its volume, to 0.003 eV/Å, and found its force constants by perturbation theory, at 300 eV and Γ. They were interpolated to 4×4×4 wavevectors, with the long-ranged forces of the Born charges. Those forces are left out in cells 3, 4 and 5, where the filled and empty levels at that k-point, which may be a defect's, lie within 0.5 eV, and the levels there are smeared by 0.05 eV. A mode's diffusivity sums its couplings to the others by the heat flux, and we gave that sum's delta function a Gaussian's standard deviation of 0.29 to 0.3 meV, which is four spacings of the lower half of the modes. The modes have Bose–Einstein statistics, and the structure is frozen at every temperature. Anharmonicity, the long free paths of sound waves, any electrons' heat and a film's interfaces are left out.", "known_error": "It usually reads low, and it failed its check on changes. For about 35 chalcogenide glasses and films at room temperature, it gave a median of about 0.75 of the measured value, and 0.6 to 1.15 for eight in ten. Most bulk selenides read about 0.7, as did Ge₂Sb₂Te₅, the best-measured film, while one laboratory's films and two Te-rich glasses mostly read high. It followed the changes among bulk Ge–Ga–Se glasses, but among like tellurides it did worse than assuming none. Other temperatures are unchecked, and many such glasses soften or crystallise below 600 K.", "numerical_tests": "In tests on about ten chalcogenide cells, another k-point moved the value at 300 K by up to 4%, and the recommended 500 eV by about 1% at most. Leaving out the Born charges' forces lowered it by 2 to 6%. VASP's force constants, with our own sum, gave 7% more in one cell. Twice the atoms moved GeSe₂'s by −1 ± 3%.", "cautions": ["Some of these results are doubtful; see the notes after them."], "at_300_k_w_per_m_k": 0.162, "its_standard_error_over_the_cells": 0.006, "by_cell_at_300_k_w_per_m_k": {"1": 0.187, "2": 0.148, "3": 0.15, "4": 0.158, "5": 0.172, "6": 0.157}, "thermal_diffusivity_at_300_k_mm2_per_s": 0.132, "by_temperature_w_per_m_k": {"100 K": 0.15, "150 K": 0.157, "200 K": 0.16, "250 K": 0.161, "300 K": 0.162, "400 K": 0.163, "500 K": 0.163, "600 K": 0.163}, "notes_on_the_results": {"cautions": ["In cells 1, 2 and 5, some interpolated modes away from Γ are imaginary, and are left out."]}}, "minimum_thermal_conductivity": {"method": "Cahill and Pohl's formula, for comparison, with the speeds of sound from Voigt's averages of VASP's r²SCAN+rVV10 elastic constants. For those a learned potential proposed how the ions follow a strain.", "known_error": "It reads high. For about 35 chalcogenides, the value at 300 K was a median 1.3 times the measured one, and 1.1 to 2.1 for eight in ten. Such cells' Young's moduli average about 14% under the measured ones, so the speeds are probably a little low.", "longitudinal_and_transverse_speeds_km_per_s": [2.24, 1.19], "at_300_k_w_per_m_k": 0.25, "at_high_temperature_w_per_m_k": 0.25}, "thermodynamics": {"method": "Our harmonic sums over the same r²SCAN+rVV10 modes of our DFT code, at constant volume.", "known_error": "They weren't checked against measurements. They leave out anharmonicity, expansion, the glass transition and the configurational entropy.", "heat_capacity_j_per_g_k": {"100 K": 0.181, "150 K": 0.201, "200 K": 0.21, "250 K": 0.214, "300 K": 0.216, "400 K": 0.218, "500 K": 0.22, "600 K": 0.22}, "vibrational_entropy_at_300_k_j_per_k_and_mole_of_atoms": 48.2, "zero_point_energy_mev_per_atom": 18.8}, "vibrations": {"method": "Our sums over the same harmonic r²SCAN+rVV10 modes and Allen–Feldman diffusivities of our DFT code, with the cells pooled. A participation ratio is 1 where all atoms share a mode's energy equally.", "known_error": "They weren't checked against measurements. In four cells of various glasses, VASP's wavenumbers agreed within about 5 cm⁻¹ (root mean square). So small a cell describes the lowest band poorly, and overstates a localised mode's participation ratio.", "columns": ["per cent of the modes", "their mean diffusivity in mm²/s", "per cent of the conductivity at 300 K", "their mean participation ratio at Γ", "per cent of the infrared intensity at Γ, by the Born charges of cells 1, 2 and 6"], "by_wavenumber_per_cm": {"0 to 20": [3.4, 0.471, 12.6, 0.39, 1.2], "20 to 40": [11.6, 0.281, 25.3, 0.51, 5.1], "40 to 60": [15.4, 0.195, 23.3, 0.5, 8.1], "60 to 80": [14.5, 0.141, 15.8, 0.45, 11.6], "80 to 100": [10.5, 0.1, 8.1, 0.33, 12.9], "100 to 120": [5.8, 0.068, 3.0, 0.19, 11.8], "120 to 140": [7.3, 0.054, 3.0, 0.19, 13.0], "140 to 160": [12.2, 0.051, 4.7, 0.25, 13.3], "160 to 180": [9.7, 0.042, 3.0, 0.2, 9.8], "180 to 200": [4.8, 0.024, 0.8, 0.1, 7.5], "200 to 220": [4.5, 0.015, 0.5, 0.08, 5.3], "220 to 240": [0.4, 0.007, 0.0, 0.03, 0.3]}}, "dielectric_response": {"method": "Perturbation theory in r²SCAN+rVV10 by our DFT code, on one shifted k-point, with the ions' part from the harmonic modes at Γ. One soft mode can dominate that part in a cell, so these are medians over cells 1, 2 and 6.", "known_error": "These weren't checked against measurements, and defect levels in a quenched cell's gap can inflate them. In 99 chalcogenide cells the electronic constant was a median 6% above that of a method in VASP, and the static one 9%. In cells 1, 2 and 6, the program warned that the k-points may be too few for this response.", "electronic_dielectric_constant": 17.2, "static_dielectric_constant": 59.9, "mean_born_charges_e": {"Sb": 2.44, "Se": -2.67, "Te": -2.22}}, "notes_on_the_results": {"remarks": ["4 of the 6 melts showed Bragg peaks at first, and ended amorphous only when cooled again, faster."]}, "run_times": ["r²SCAN+rVV10 relaxation, perturbation theory with a field and Allen–Feldman sums in our DFT code, 3 runs (100 atoms): 2,821 to 3,013 s each on 16 vCPUs (AMD EPYC).", "r²SCAN+rVV10 relaxation, perturbation theory and Allen–Feldman sums in our DFT code, 3 runs (100 atoms): 2,708 to 3,385 s each on 16 vCPUs (AMD EPYC)."]}